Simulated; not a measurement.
{"formula": "CaZrAu2Ga2", "space_group": "P-6m2", "property": "electric field gradients and quadrupole couplings", "method": {"name": "r²SCAN", "program": "dft", "known_error": "These runs use's own PAW data, which differ from the ground state's."}, "notes": ["The gradients are for atoms at rest. Vzz is the tensor's principal value of largest size. A coupling is the size of eQVzz/h, for the isotope's tabulated quadrupole moment Q (Stone, IAEA, INDC(NDS)-0833, 2021).", "Spin–orbit coupling is left out, which can move the gradients at and beside Au. In our tests it moved some heavy elements' by next to nothing, and Bi's in Bi₂Se₃ by over half."], "caution": "Some of these results are doubtful; see the notes after them.", "values": {"sites": {"Ca": {"Vzz_1e21_V_per_m2": -1.94, "asymmetry": 0.0, "isotope": "43Ca", "quadrupole_coupling_size_MHz": 1.91, "highest_NQR_line_MHz": 0.41}, "Zr": {"Vzz_1e21_V_per_m2": 2.13, "asymmetry": 0.0, "isotope": "91Zr", "quadrupole_coupling_size_MHz": 9.07, "highest_NQR_line_MHz": 2.72}, "Au": {"Vzz_1e21_V_per_m2": 39.4, "asymmetry": 0.0, "Vzz_axis": "along c", "isotope": "197Au", "quadrupole_coupling_size_MHz": 522, "highest_NQR_line_MHz": 261}, "Ga": {"Vzz_1e21_V_per_m2": 8.07, "asymmetry": 0.0, "isotope": "69Ga", "quadrupole_coupling_size_MHz": 33.4, "highest_NQR_line_MHz": 16.7}}}, "structure": {"cell": {"a": 4.448, "c": 7.091}, "sites": [["Ca", "1a", 0, 0, 0], ["Zr", "1b", 0, 0, 0.5], ["Au", "2h", "1/3", "2/3", 0.2788], ["Ga", "2i", "2/3", "1/3", 0.3026]], "relaxed_in": "r²SCAN", "starting_structure": "a calculated one, made by putting other elements into a structure from the Materials Project or the Crystallography Open Database and relaxing it with the learned potential PET-OMat"}, "ground_state": {"method": "r²SCAN", "program": "dft", "energy_above_hull_meV_per_atom": 0, "magnetic_order": "none"}, "notes_on_the_results": {"notes": ["By Löwdin's projections in the DFT code, Au's d orbitals hold 9.57 electrons, and dxy + dx²−y² − (dxz + dyz)/2 − dz² is −0.09, with z along the axis of Vzz. These counts move charge from anions to cations, so they compare only between sites with like neighbours, and to about 0.03 electron. A positive imbalance makes Vzz more positive, but uneven p orbitals, which aren't counted, often outweigh it.", "The gradient at Au is less sure than the known error says. Those of linear gold(I) were 11 to 38% too small, and those of square-planar gold(III) up to 1.9 mm/s off, most of all where the measured one is near zero.", "At Ca, Zr and Ga, a coarser mesh of k-points may change the gradient by up to a quarter, or by 0.04 × 10²¹ V/m² where it is small."]}, "run_times": {"this_property": ["r²SCAN single point with electric field gradients (6 atoms, 3,888 k-points): 36 s on 4 vCPUs (Intel Xeon).", "r²SCAN single point with electric field gradients on a coarser k-mesh as a check (6 atoms, 1,764 k-points): 34 s on 4 vCPUs (Intel Xeon).", "r²SCAN single point (6 atoms, 847 k-points): 18 s on 4 vCPUs (AMD EPYC).", "Together these used 5.9 vCPU-minutes."]}}